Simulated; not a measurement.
{"formula": "MgPuBr4", "space_group": "P2/m", "property": "magnetic ground state among collinear orders", "method": {"name": "r²SCAN+rVV10", "program": "dft", "known_error": "On compounds of Ce, Yb and the actinides in our tests, it told rightly whether a magnet has a net moment or is an antiferromagnet in 29 of 41, and gave moments to 30 of 43 that have no magnetic order."}, "notes": ["The moments are spins alone, and a site's is that within a sphere whose radius is about 0.4 of its atom's shortest bond.", "The values with spin–orbit coupling rest on a further run, with no atom moved and the spins started along c. All the others leave it out. A small change in an actinide's spin doesn't show that the coupling matters little.", "A partly filled 5f shell has several states in r²SCAN, and a calculation can end in one that is up to 0.1 eV per atom above the lowest, with another gap and another ranking of the magnetic orders. In our tests, r²SCAN put plutonium's dihalides, Pu₂Cl₅ and Pu₂Br₅ 50 to 150 meV per atom below mixtures of the metal and the trihalide. That is doubtful, since a study of the phase diagram of Pu and PuCl₃ found no lower chloride (Los Alamos report LADC-5728).", "The moments on plutonium are the spins alone, without the orbital moment, which opposes the spin and is usually as large or larger. The real moments on plutonium, and their order, may be quite different, or they may vanish. With five 5f electrons plutonium's real moment is about 1 μB at most, and with six it is zero, so a larger spin here doesn't mean a larger real moment.", "r²SCAN puts the filled 5f levels of plutonium too high and the empty ones too low, so the real gap may be much wider than r²SCAN's, as it was by 1.5 to 2 eV in our tests of three dioxides.", "With spin–orbit coupling a gap in r²SCAN+rVV10 is usually too narrow, so it needn't be nearer the real one than the gap without."], "caution": "Some of these results are doubtful; see the notes after them.", "values": {"magnetic_order": "ferromagnetic", "kind_of_order_is_decided_in_this_method": false, "net_moment_μB_per_formula_unit": 6.0, "magnetisation_T": 0.39, "site_moments_μB": {"Pu": 5.38}, "with_spin_orbit": {"sizes_of_spin_moments_μB": {"Pu": 5.2}, "net_spin_moment_μB_per_formula_unit": 5.88}, "without_it_on_the_same_k_points": {"sizes_of_spin_moments_μB": {"Pu": 5.38}, "net_spin_moment_μB_per_formula_unit": 6.0}}, "structure": {"cell": {"a": 6.313, "b": 3.822, "c": 7.41, "beta": 94.32}, "sites": [["Mg", "1a", 0, 0, 0], ["Pu", "1f", 0, 0.5, 0.5], ["Br", "2m", 0.2672, 0, 0.3024], ["Br", "2n", 0.2373, 0.5, 0.8633]], "relaxed_in": "r²SCAN+rVV10", "starting_structure": "a calculated one from the Alexandria database"}, "ground_state": {"method": "r²SCAN+rVV10", "program": "dft", "energy_above_hull_meV_per_atom": 53}, "notes_on_the_results": {"notes": ["By their coarse meshes of k-points, the list's energies can be several meV off.", "The magnetic order is undecided, since the lowest states are too close to rank with confidence. One of them has opposed spins and no net moment, and the values are for another.", "This is the lowest state found from 13 collinear starts. The list's distances and energies, per Pu, are from rougher runs with fewer k-points, on the structure relaxed from parallel spins. With the full k-points, and relaxed only where that promised a gain, the best other state lies 0.3 meV per Pu higher. The gap depends on the order: in r²SCAN+rVV10 and on the same k-points, another state, with opposed spins and no net moment, has a gap that is 0.09 eV wider. In the rougher runs, an opposed order at +1.3 meV per Pu has a gap in r²SCAN+rVV10 that is 0.17 eV wider than parallel spins'. The list leaves out further states, from +175 up. In the list, the state at +275 is a metal."]}}